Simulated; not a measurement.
{"formula": "PrCo5P3", "space_group": "Pnma", "property": "magnetic ground state among collinear orders", "method": {"name": "r²SCAN", "program": "our DFT code", "known_error": "On metals of V to Ni other than oxides and halides in our tests, it told rightly whether a magnet has a net moment or is an antiferromagnet in 82 of 96, made strong magnets' net moments 14% too large on average, and gave moments to 13 of 22 that have no magnetic order. Its competing phases and elements may have used any of our builds. Put on one zero, their energies agreed within 0.13 meV per atom in nine of ten, but about one magnetic run in fifty ended in another state."}, "notes": ["The moments are spins alone, and a site's is that within a sphere whose radius is about 0.4 of its atom's shortest bond.", "A label such as Co1 counts that element's sites, in the structure's order.", "A real form can lie above another if it is made at high pressure or temperature. DFT can also misrank two forms, as r²SCAN puts rutile above anatase, and hcp Co above bcc.", "Pr is calculated as trivalent, with its 4f electrons held in the core, so their moment and levels are left out. Its PAW file is pslibrary's, regenerated with an added f projector that was set by agreement with VASP.", "r²SCAN puts the magnetic metals Cr, Fe and Co too low in energy beside many of their compounds, so one that has been made can seem unstable, most of all where that element is among its competing phases.", "Plain r²SCAN's moments in the antiferromagnetic metals that we tested were about right where the measured ones are large, but 1 to 2 μB too high where those are about 2 μB or less. Plain r²SCAN also gives moments, small or large, to many metals that have no magnetic order."], "caution": "Some of these results are doubtful; see the notes after them.", "structure": {"cell": {"a": 11.783, "b": 3.711, "c": 10.368}, "sites": [["Pr", "4c", 0.2007, 0.25, 0.083], ["Co", "4c", 0.1753, 0.25, 0.7806], ["Co", "4c", 0.1959, 0.25, 0.3833], ["Co", "4c", 0.4336, 0.25, 0.9688], ["Co", "4c", 0.4897, 0.25, 0.2079], ["Co", "4c", 0.4904, 0.25, 0.5964], ["P", "4c", 0.11, 0.25, 0.5824], ["P", "4c", 0.3677, 0.25, 0.7778], ["P", "4c", 0.3949, 0.25, 0.3932]], "relaxed_in": "r²SCAN", "starting_structure": "a calculated one from the Materials Project"}, "values": {"magnetic_order_without_4f_moments": "antiferromagnetic", "kind_of_order_is_decided_in_this_method": true, "net_moment_without_4f_moments_μB_per_formula_unit": 0.0, "site_moments_without_4f_moments_μB": {"Co1": [0.71, -0.71, 0.67, -0.67], "Co2": [0.28, -0.28, 0.21, -0.21], "Co3": [0.29, -0.29, 0.24, -0.24], "Co4": [1.46, -1.46], "Co5": [0.73, -0.73]}, "list_of_orders": [{"order": "the ground state's order (spins opposed in none of the Co1–Co5 pairs at 2.52 Å, half of the Co2–Co4 pairs at 2.63 Å, none of the Co5–Co5 pairs at 2.75 Å and all of the Co2–Co2 pairs at 5.54 Å)", "energy_meV_per_magnetic_atom": -20}, {"order": "spins opposed in none of the Co1–Co5 pairs at 2.52 Å, none of the Co2–Co4 pairs at 2.63 Å, all of the Co5–Co5 pairs at 2.75 Å and all of the Co2–Co2 pairs at 5.54 Å", "energy_meV_per_magnetic_atom": -13.2}, {"order": "spins opposed in none of the Co1–Co5 pairs at 2.52 Å, 1/3 of the Co2–Co4 pairs at 2.63 Å, half of the Co5–Co5 pairs at 2.75 Å and all of the Co2–Co2 pairs at 5.54 Å (0.2 to 1.5 μB on only 94% of the Co)", "energy_meV_per_magnetic_atom": -8.4}, {"order": "parallel spins (0.6 to 1.4 μB on only 3/4 of the Co)", "energy_meV_per_magnetic_atom": 0}, {"order": "spins opposed in all of the Co1–Co5 pairs at 2.52 Å, none of the Co2–Co4 pairs at 2.63 Å, half of the Co5–Co5 pairs at 2.75 Å and half of the Co2–Co2 pairs at 5.54 Å", "energy_meV_per_magnetic_atom": 41}]}, "ground_state": {"method": "r²SCAN", "program": "our DFT code", "energy_above_hull_meV_per_atom": 17}, "notes_on_the_results": {"notes": ["By their coarse meshes of k-points, the list's energies can be several meV off.", "The crystal lies 17 meV per atom above another structure of this formula, one built by analogy with a form of LaCo₅P₃, in space group Cmcm.", "Spins are parallel out to 4.03 Å, and opposed in half of the Co1–Co5 pairs at 4.18 Å and in none at 4.24 Å. That leaves out the Co atoms with smaller moments.", "This is the lowest state found from 61 collinear starts. The list's distances and energies, per magnetic atom, are from rougher runs with fewer k-points, on the structure relaxed from parallel spins. With the two compared states relaxed and with the full k-points, this state lies 24 meV per magnetic atom below parallel spins. The list leaves out further states, from −6.0 up. The atoms that count as magnetic here are 3/5 of the Co."]}}